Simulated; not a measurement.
{"formula": "TlThF5", "space_group": "P2_1/c", "property": "electric field gradients and quadrupole couplings", "method": {"name": "r²SCAN", "program": "dft", "known_error": "In our tests on 74 crystals, 83 quadrupole couplings of various elements lay typically 10% from the measured ones, and within 25% four times in five, though small ones can be far off."}, "notes": ["The gradients are for atoms at rest. Vzz is the tensor's principal value of largest size. A coupling is the size of eQVzz/h, for the isotope's tabulated quadrupole moment Q (Stone, IAEA, INDC(NDS)-0833, 2021). A site's number counts its element's sites in the structure's order.", "Spin–orbit coupling is left out, which can move the gradients at and beside Tl and Th. In our tests it moved some heavy elements' by next to nothing, and Bi's in Bi₂Se₃ by over half.", "We haven't compared a gradient at Tl and Th with measurement, so the known error doesn't cover it.", "The remaining notes are on the crystal's structure and ground state.", "Without spin–orbit coupling, the gap in r²SCAN of a halide of Tl or Pb is typically about 10% too narrow.", "With spin–orbit coupling a gap in r²SCAN is usually too narrow, so it needn't be nearer the real one than the gap without."], "caution": "Some of these results are doubtful; see the notes after them.", "values": {"sites": {"Tl": {"Vzz_1e21_V_per_m2": 6.59, "asymmetry": 0.45}, "Th": {"Vzz_1e21_V_per_m2": -17.7, "asymmetry": 0.43, "Vzz_axis": "towards a neighbouring F", "isotope": "229Th", "quadrupole_coupling_size_MHz": 1328, "highest_NQR_line_MHz": 386}, "F1": {"Vzz_1e21_V_per_m2": -2.0, "asymmetry": 0.36}, "F2": {"Vzz_1e21_V_per_m2": -3.14, "asymmetry": 0.82}, "F3": {"Vzz_1e21_V_per_m2": -3.95, "asymmetry": 0.42}, "F4": {"Vzz_1e21_V_per_m2": -3.66, "asymmetry": 0.6}, "F5": {"Vzz_1e21_V_per_m2": 4.78, "asymmetry": 0.37}}}, "structure": {"cell": {"a": 8.086, "b": 7.209, "c": 8.951, "beta": 117.8}, "sites": [["Tl", "4e", 0.0781, 0.1306, 0.3475], ["Th", "4e", 0.415, 0.6556, 0.6379], ["F", "4e", 0.1048, 0.683, 0.5025], ["F", "4e", 0.328, 0.1393, 0.2136], ["F", "4e", 0.3349, 0.0786, 0.9271], ["F", "4e", 0.342, 0.5211, 0.1413], ["F", "4e", 0.364, 0.7037, 0.8751]], "relaxed_in": "r²SCAN", "starting_structure": "a calculated one from the Materials Project"}, "ground_state": {"method": "r²SCAN", "program": "dft", "energy_above_hull_meV_per_atom": 0, "magnetic_order": "none"}, "notes_on_the_results": {"notes": ["Where the asymmetry is near 1, Vzz's sign and axis say little."]}, "run_times": {"this_property": ["r²SCAN single point with electric field gradients (28 atoms, 90 k-points): 14 s on 16 vCPUs (AMD EPYC)."]}}